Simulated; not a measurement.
{"formula": "Ni5V2O8(OH)4", "space_group": "C2/m", "property": "effective masses", "method": {"name": "r²SCAN+U without spin–orbit coupling or phonons, as the bare bands' conductivity masses, averaged over each edge's carriers at 300 K", "program": "The DFT code and BoltzTraP2 26.3.1"}, "notes": ["A carrier's mass is the harmonic mean over directions.", "The distance to the next band is the least at one k-point, among the states within 0.1 eV of the edge.", "A density-of-states mass is that of one band with both spins which would hold as many carriers.", "The moments are held in their order, which a real crystal may have lost at 300 K. Another order, even of nearly the same energy, can halve or double a heavy mass.", "These masses can depend strongly on the U, and with the same U two codes differed by a quarter in one of our tests. Real carriers in such a crystal may hop as small polarons, which are left out.", "Coordinates of k are in the reciprocal axes of the conventional cell.", "The remaining notes are on the crystal's structure and ground state.", "In our tests on oxides of divalent Mn or Ni, the gap in r²SCAN with a U was mostly too narrow, by up to 1.8 eV.", "r²SCAN+U can choose the wrong magnetic order, or give one to a crystal that really has none."], "caution": "Some of these results are doubtful; see the notes after them.", "values": {"electron_mass_mₑ": 9.5, "electron_masses_by_direction_mₑ": {"at 22° from [10−1]": 7.9, "at 11° from [101]": 9.9, "along b": 11}, "electron_density_of_states_mass_mₑ": 6.5, "effective_density_of_conduction_states_at_300_K_per_cm3": 4.2e+20, "conduction_bottom_at": "zone-boundary point k = (0, 0, 0.5)", "distance_to_the_next_conduction_band_of_its_spin_eV": 0.01, "distance_to_the_conduction_bottom_of_the_other_spin_eV": 0.09, "hole_mass_mₑ": 4.5, "hole_masses_by_direction_mₑ": {"along b": 2.2, "at 2° from the normal to the ab plane": 6.0, "at 2° from a": 21}, "hole_density_of_states_mass_mₑ": 4.5, "effective_density_of_valence_states_at_300_K_per_cm3": 2.4e+20, "valence_top_at": "near k = (0.75, 0, 0.08)", "distance_to_the_next_valence_band_of_its_spin_eV": 0.07, "distance_to_the_valence_top_of_the_other_spin_eV": 0.38}, "structure": {"cell": {"a": 9.446, "b": 9.017, "c": 5.155, "beta": 98.63}, "sites": [["Ni", "2a", 0, 0, 0], ["Ni", "4g", 0, 0.3434, 0], ["Ni", "4h", 0, 0.1764, 0.5], ["V", "4i", 0.3118, 0, 0.4437], ["O", "4i", 0.1233, 0, 0.3806], ["O", "4i", 0.376, 0, 0.1485], ["O", "8j", 0.1045, 0.1729, 0.8632], ["O", "8j", 0.1279, 0.3474, 0.3742], ["H", "8j", 0.2064, 0.169, 0.8592]], "relaxed_in": "r²SCAN+U (U = 2.4 eV on Ni and 1 eV on V)", "starting_structure": "a guess, made by putting other elements into another crystal's structure, and relaxing or resizing it with learned potentials"}, "ground_state": {"method": "r²SCAN+U", "program": "dft", "energy_above_hull_meV_per_atom": 0, "magnetic_order": "ferrimagnetic", "kind_of_order_is_decided_in_this_method": false}, "notes_on_the_results": {"notes": ["The remaining notes are on the crystal's structure and ground state.", "The magnetic order is undecided, since the lowest states are too close to rank with confidence."], "on_the_method": {"known_error": "We have no test on magnets or on bands as narrow as its electrons' and holes', whose masses depend strongly on the functional and the U, and whose real carriers often hop as small polarons."}}, "run_times": {"this_property": ["r²SCAN+U single point with band energies, 6 runs (23 atoms, 192 k-points, spin-polarised): from 68 s (bands at 1 k-point) to 3.8 min (bands at 320 k-points) on 16 vCPUs (Intel Xeon), summing to 14 min.", "BoltzTraP2, band interpolation and Boltzmann transport (23 atoms, 12 bands, 482 irreducible k-points): 10 s on 4 vCPUs (Intel Xeon).", "Together these used 3.7 vCPU-hours."]}}